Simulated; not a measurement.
{"formula": "Ag2HgAuCl6", "space_group": "P1", "property": "refractive index and optical absorption", "method": {"name": "r²SCAN+rVV10 by independent particles, moved to HSE06's gap, without excitons, local fields, phonons or spin–orbit coupling", "program": "dft", "known_error": "We have no test on magnets, and in our tests on 54 other crystals with direct gaps over 1.2 eV, it missed the refractive index measured below the gap by 3% on average."}, "notes": ["The onsets share the error of HSE06's gap. We have no test on such magnets, and in our tests on 44 magnetic insulators of 3d metals HSE06 missed the measured gap by 0.7 eV on average.", "The remaining notes are on the crystal's structure and ground state.", "Without a U, the gap in r²SCAN+rVV10 of a compound with moments on an open d shell can be several times too narrow.", "r²SCAN+rVV10 can choose the wrong magnetic order, or give one to a crystal that really has none."], "caution": "Some of these results are doubtful; see the notes after them.", "values": {"refractive_index_at_long_wavelengths": 2.18, "electronic_permittivity": 4.76, "refractive_index_at_589_nm": 2.23, "refractive_index_at_589_nm_by_polarisation": {"nearly perpendicular to the ab plane": 2.04, "at 6° from b": 2.26, "at 27° from a": 2.38}, "birefringence_at_long_wavelengths": 0.293, "birefringence_at_589_nm": 0.342, "abbe_number": null, "onset_of_direct_absorption_at_1_per_μm_eV": 1.59, "onset_above_band_gap_eV": 0.06, "onset_of_direct_absorption_at_10_per_μm_eV": 1.6, "direct_absorption_at_589_nm_per_μm": 9.3, "efficiency_of_an_ideal_solar_cell_0.5_μm_thick_by_direct_absorption_percent": 22.4}, "structure": {"cell": {"a": 6.549, "b": 7.064, "c": 6.699, "alpha": 67.87, "beta": 65.59, "gamma": 63.61}, "sites": [["Ag", "1a", 0, 0, 0], ["Ag", "1a", 0.4532, 0.5081, 0.5419], ["Hg", "1a", 0.157, 0.4232, 0.2015], ["Au", "1a", 0.6502, 0.9389, 0.6941], ["Cl", "1a", 0.0247, 0.7131, 0.7851], ["Cl", "1a", 0.2693, 0.184, 0.6177], ["Cl", "1a", 0.3677, 0.6582, 0.1336], ["Cl", "1a", 0.5846, 0.1817, 0.9141], ["Cl", "1a", 0.7224, 0.7291, 0.4421], ["Cl", "1a", 0.9057, 0.2276, 0.277]], "relaxed_in": "r²SCAN+rVV10", "starting_structure": "a calculated one from the Alexandria database"}, "ground_state": {"method": "r²SCAN+rVV10", "program": "dft", "energy_above_hull_meV_per_atom": 59, "magnetic_order": "antiferromagnetic"}, "notes_on_the_results": {"notes": ["Every transition is moved up by 0.89 eV, which makes the least direct gap 1.59 eV, as in HSE06. The band gap in HSE06 is 1.52 eV, and without phonons nothing is absorbed between the two.", "The transition across r²SCAN+rVV10's least direct gap is weak: its Kane energy 2|p|²/m is 0.02 eV, as a mean over polarisations. No transition at that point up to 3.0 eV higher has a mean Kane energy of 1 eV. But absorption is strong just above that gap, so the transition across the least direct gap doesn't describe the edge.", "Up to 9 eV, the mean ε₂, smoothed by 0.1 eV, has peaks of 1.4 at 2.1 eV, 2.1 at 3.5 eV, 2.9 at 5.4 eV and 4.5 at 7.6 eV.", "Light of 589 nm lies above the direct gap, so the index there is the real part of a complex one, which we haven't tested and which can change fast with the wavelength. The mean index doesn't rise from 656 nm to 486, where it is 2.26 and 2.18, so it has no Abbe number.", "Sunlight (AM1.5G) offers 28.2 mA/cm² above the band gap of 1.52 eV, of which a film 500 nm thick on a mirror, with no reflection at its front, absorbs 20.0 by direct transitions. With only the radiative loss of a perfect absorber with that gap, a film's efficiency would be 22.4%. That is as uncertain as the absorption near the edge.", "The shift exceeds the gap that it corrects, so the strength of the absorption near the edge is uncertain. Where that absorption is strong, the index is uncertain too, even at long wavelengths. In a magnet one shift for all transitions is crude, and those within an ion's own shell, which colour many such crystals, are missing. If p, d or f levels of Hg and Au form a band edge, spin–orbit coupling mixes them, which can brighten a weak or forbidden transition, though not one that parity forbids.", "The remaining notes are on the crystal's structure and ground state.", "The crystal's relaxation moved far from the starting structure."]}, "run_times": {"this_property": ["HSE06 single point with band energies (20 atoms, 18 k-points, bands at 10 k-points, spin-polarised): 3.5 min on 16 vCPUs (AMD EPYC).", "r²SCAN+rVV10 single point with independent-particle optics (20 atoms, 90 k-points, 209 bands, k·p interpolation between the k-points, spin-polarised): 2.8 min on 16 vCPUs (Intel Xeon).", "r²SCAN+rVV10 single point with independent-particle optics (20 atoms, 90 k-points, 1 k-point for the optics, 30 empty bands, spin-polarised): 2.1 min on 16 vCPUs (Intel Xeon).", "Together these used 2.3 vCPU-hours."]}}